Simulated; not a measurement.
{"material": "amorphous Hf₂Si₂O₅N₂", "defect": "C in place of N", "method": "These results are calculated by density functional theory, in the hybrid HSE06 unless a key names another functional. The film is modelled by 6 periodic cells, with no surface, which were chosen from 12 for a low energy, a wide gap and few dangling bonds. First the learned potential PET-MAD-S 1.6 quenched them from the melt at about 70 K/ps, with springs to keep hot anions from pairing. r²SCAN then aged each by keeping whichever of over 100 local disturbances lowered it, and r²SCAN+rVV10 relaxed it to zero stress. Plain r²SCAN then relaxed its atoms once more. Each site is a random N atom of a cell. The film only relaxes about the defect, and isn't melted or annealed with it, so an impurity that was there during growth may be bonded otherwise. Our plane-wave PAW DFT code relaxed each charge at fixed volume and spin, first in r²SCAN (500 eV) from distorted starts and from the neighbouring charges' structures, and then in HSE06 (450 eV) from the best of those, at Γ. Spin–orbit coupling and zero-point motion are left out. Charged cells have Kumagai and Oba's correction, and vertical levels that of Gake et al., both in our own code, with the film's dielectric constants from perturbation theory in r²SCAN, at Γ in one to three of its cells.", "known_error": "In our tests, mostly on vacancies, H and main-group guests in oxides and nitrides, a site's thermodynamic level in HSE06 moved by 0.05 eV in VASP at the same structures (root mean square), by 0.2 in a cell four times as large, and by 0.2 with 60% more starts, which moved a mean of six sites by 0.1. Most hardly moved, and a few by 1 eV or more. Those starts moved HSE06's vertical levels by 0.4 eV, and formation energies in both HSE06 and r²SCAN by 0.2, apart from two sites in Si₃N₄. Where we compared them, HSE06's gaps of such cells lay from about 1.5 eV under measured ones (SiO₂ and AlN) to about 1 over (Nb₂O₅), so whether a level near an edge is in a real film's gap isn't settled.", "check_against_measurements": "We found no measured level of an identified defect in an amorphous nitride. In HSE06, eleven vertical levels in amorphous oxides were 0.9 eV from measured absorption, photoemission and detrapping energies (root mean square), which misses our bar of 0.6, though an absorption also has the attraction that these leave out. The error in a change was 1.2 eV, against 2.1 for predicting none. HSE06's thermodynamic levels in two silicate glasses failed against redox potentials in melts: under 80% of pairs were in order, and changes were worse than predicting none. A melt compensates each charge and these cells don't, and the errors follow the defect's charge, by about 1 eV for each unit.", "definitions": "A level is the Fermi level at which two relaxed charges are equal in energy, whatever barrier lies between them. A vertical level keeps the atoms of its first charge, and has no attraction between electron and hole. Each method's edges are its own highest filled and lowest empty levels of the same cell with nothing added. They can be tail states, and they and the film's own traps can lie on the miscoordinated atoms that a fast quench leaves. U is the level at which a charge gains an electron less that at which it loses one. It is given only at sites where every carrier is on or beside the defect, so its mean needn't be the difference of the mean levels. A carrier counts as spread if under about half of it lies in a sphere of 15 atoms' volume. So small a cell can't hold a shallow, hydrogen-like state. A state with no unpaired electron is spin-restricted. Each method has its own state of each charge, which is the lowest that it found, except that one with a spread carrier has to be 0.7 eV lower to count, and one with a carrier trapped elsewhere 0.5 eV. Charges that weren't tried can be lower, as the film itself can trap further carriers. A bond is any contact within 0.45 Å of the covalent radii's sum that no third atom bridges at over 80°. Formation energies have the Fermi level at the method's own valence edge, and exchange atoms with graphite and N₂ molecules. They leave out what the glass itself gained, where undoing the defect shows a gain. An atom's spin or share is that in its Voronoi cell.", "charges_tried": ["+2", "+1", "0", "−1"], "site": "5 of 6", "place_angstrom": [10.15, 5.33, 4.83], "bonds_of_the_N_that_was_there_in_r2scan": "Si at 1.72, Hf at 2.19, Hf at 2.19, Hf at 2.53 Å", "the_host_cells_atoms_by_number_of_bonds_in_r2scan": {"Hf": {"4": 2, "5": 2, "6": 10, "7": 6}, "N": {"3": 11, "4": 8, "5": 1}, "O": {"2": 23, "3": 24, "4": 3}, "Si": {"4": 20}}, "structure_before_relaxing_made_from_the_r2scan_host": {"lattice_angstrom": [[10.618, -0.481, -0.106], [-0.513, 11.614, -0.284], [-0.089, -0.256, 11.61]], "positions_angstrom": {"Hf1": [6.09, 10.87, 4.7], "Hf2": [5.88, 0.7, 11.68], "Hf3": [9.76, 3.67, 6.21], "Hf4": [1.76, 4.45, 9.17], "Hf5": [2.47, 8.96, 8.69], "Hf6": [9.91, 1.91, 2.24], "Hf7": [1.46, 0.13, 4.27], "Hf8": [2.86, 9.08, 4.97], "Hf9": [1.27, 7.53, 0.09], "Hf10": [4.61, 1.4, 3.72], "Hf11": [6.99, 8.47, 8.68], "Hf12": [1.08, 6.0, 3.4], "Hf13": [9.9, 6.25, 8.95], "Hf14": [1.81, 0.58, 9.73], "Hf15": [5.32, -0.4, 8.41], "Hf16": [8.43, -0.03, 9.3], "Hf17": [5.89, 6.72, 4.88], "Hf18": [1.42, 6.44, 6.51], "Hf19": [10.07, 9.62, 10.82], "Hf20": [10.38, 9.17, 7.0], "N21": [6.14, 7.63, 6.65], "N22": [10.36, 0.13, 10.39], "N23": [6.43, 0.44, 9.86], "N24": [4.68, 5.22, 5.79], "N25": [2.71, 1.22, 2.49], "N26": [1.7, 9.86, 3.48], "N27": [3.56, 3.17, 3.98], "N28": [1.33, 4.07, 2.5], "N29": [8.08, 9.82, 10.1], "N30": [0.23, 5.09, 7.69], "N31": [3.77, 3.9, 9.77], "N32": [4.62, 10.05, 6.0], "N33": [8.84, 2.13, 9.4], "N34": [4.44, 7.88, 3.98], "N35": [3.41, 7.6, 6.94], "N36": [6.13, 10.68, 0.53], "N37": [3.26, 1.52, 11.28], "N38": [-0.24, 3.24, 0.46], "N39": [0.63, 1.97, 3.83], "O40": [10.26, 7.29, 3.1], "O41": [2.8, 5.41, 7.72], "O42": [8.35, 2.83, 2.98], "O43": [2.47, 7.1, 2.05], "O44": [5.02, 6.34, 1.87], "O45": [7.47, 2.22, 0.49], "O46": [5.77, 5.27, 11.04], "O47": [8.82, 7.84, 8.15], "O48": [6.4, 3.51, 9.19], "O49": [4.63, 1.17, 7.47], "O50": [4.69, 9.06, 8.51], "O51": [9.15, 0.14, 1.98], "O52": [9.87, 9.94, 2.9], "O53": [4.3, 8.8, 1.39], "O54": [5.83, 2.0, 2.27], "O55": [2.04, 4.97, 5.07], "O56": [7.78, 6.66, 4.2], "O57": [4.47, 3.91, 0.88], "O58": [8.12, 3.71, 7.21], "O59": [2.02, 1.0, 7.81], "O60": [5.23, 5.86, 8.55], "O61": [1.74, 7.43, 4.76], "O62": [2.45, 8.1, 10.43], "O63": [8.56, 4.93, 9.47], "O64": [5.99, 1.1, 5.02], "O65": [6.79, 4.5, 1.77], "O66": [2.13, 4.4, -0.09], "O67": [7.2, 9.95, 3.24], "O68": [10.13, 1.73, 6.39], "O69": [0.36, 5.96, 1.21], "O70": [8.37, 9.26, 0.91], "O71": [1.72, 9.71, 6.63], "O72": [3.01, 10.9, 9.09], "O73": [3.08, 0.7, 5.34], "O74": [7.27, -1.31, 8.09], "O75": [9.26, 10.97, 7.5], "O76": [0.87, 5.91, 10.16], "O77": [10.39, 10.8, 5.43], "O78": [0.55, 10.12, 9.12], "O79": [3.05, 3.07, 6.58], "O80": [-0.44, 8.03, 10.62], "O81": [4.67, 10.92, 3.02], "O82": [0.99, 2.65, 9.65], "O83": [9.69, 7.99, 5.55], "O84": [0.76, 7.8, 7.92], "O85": [1.76, -0.21, 0.22], "O86": [0.51, 9.14, 1.12], "O87": [6.41, 8.04, 10.59], "O88": [8.33, -0.1, 5.69], "O89": [3.76, 11.34, 0.65], "Si90": [7.13, 2.93, 1.91], "Si91": [9.35, 6.81, 4.5], "Si92": [3.2, 1.47, 6.83], "Si93": [5.55, 5.13, 0.95], "Si94": [10.17, 1.83, 10.39], "Si95": [4.04, 7.54, 2.38], "Si96": [8.38, 10.25, 2.23], "Si97": [0.35, 9.21, 2.73], "Si98": [4.81, 8.63, 6.88], "Si99": [9.75, 0.18, 6.35], "Si100": [8.0, 3.52, 8.86], "Si101": [7.07, 9.29, 11.37], "Si102": [0.84, 4.42, 0.93], "Si103": [4.27, 6.06, 7.24], "Si104": [4.78, 10.32, 1.49], "Si105": [3.4, 3.22, 11.27], "Si106": [2.08, 2.71, 3.21], "Si107": [3.43, 4.12, 5.36], "Si108": [5.3, 4.61, 9.61], "Si109": [2.92, 0.67, 0.92], "C110": [10.15, 5.33, 4.83]}}, "gap_in_hse06_ev": 4.62, "gap_in_r2scan_ev": 3.65, "levels": [{"charges": "+2/+1", "above_valence_edge_in_hse06_ev": 1.6, "below_conduction_edge_in_hse06_ev": 3.02, "above_valence_edge_in_r2scan_ev": 1.02}, {"charges": "+1/0", "above_valence_edge_in_hse06_ev": 1.62, "below_conduction_edge_in_hse06_ev": 3.0, "above_valence_edge_in_r2scan_ev": 0.9, "notes_on_hse06": ["Here neither charge is the lowest anywhere in the gap."]}, {"charges": "0/−1", "above_valence_edge_in_hse06_ev": 1.52, "below_conduction_edge_in_hse06_ev": 3.1, "above_valence_edge_in_r2scan_ev": 0.96}, {"charges": "+1/−1", "above_valence_edge_in_hse06_ev": 1.57, "below_conduction_edge_in_hse06_ev": 3.05, "above_valence_edge_in_r2scan_ev": 0.93}, {"charges": "+2/−1", "above_valence_edge_in_hse06_ev": 1.58, "below_conduction_edge_in_hse06_ev": 3.04, "above_valence_edge_in_r2scan_ev": 0.96}], "vertical_levels": [{"from_charge": "+2", "to_charge": "+1", "above_valence_edge_in_hse06_ev": 2.87, "below_conduction_edge_in_hse06_ev": 1.75}, {"from_charge": "+1", "to_charge": "+2", "above_valence_edge_in_hse06_ev": 0.12, "below_conduction_edge_in_hse06_ev": 4.5}, {"from_charge": "0", "to_charge": "−1", "above_valence_edge_in_hse06_ev": 2.69, "below_conduction_edge_in_hse06_ev": 1.93}, {"from_charge": "−1", "to_charge": "0", "above_valence_edge_in_hse06_ev": 0.44, "below_conduction_edge_in_hse06_ev": 4.18}], "u_by_charge_in_hse06_ev": {"+1": 0.03, "0": -0.1}, "states_in_hse06": [{"charge": "+2", "unpaired_electrons": 1, "carriers": "on or beside the defect", "lowest_of_the_charges_tried_at_fermi_levels": "below 1.58 eV", "formation_energy_in_r2scan_ev": 2.13, "correction_included_in_hse06_ev": 0.38, "bonds_of_the_added_C": "N at 1.40, Si at 1.86, Hf at 2.42 Å", "new_bonds_between_anions": ["N30–C110 at 1.40 Å"], "atoms_with_most_spin": [{"atom": "N30", "spin": 0.41, "from_the_added_atom_angstrom": 1.4, "bonds": "C at 1.40, Hf at 2.08, Hf at 2.13 Å"}, {"atom": "C110", "spin": 0.32}], "unpaired_electrons_tried_in_either_method": [1, 3], "starts": {"HSE06": 1, "r²SCAN": 17}, "largest_force_ev_per_angstrom": 0.021, "relaxed_positions_of_atoms_that_moved_over_0.15_angstrom": {"Hf2": [6.09, 0.66, 11.9], "Hf3": [9.29, 3.11, 5.47], "Hf4": [1.98, 4.43, 9.3], "Hf6": [9.8, 1.87, 2.08], "Hf13": [9.83, 6.43, 8.95], "Hf18": [1.35, 6.58, 6.32], "N23": [6.43, 0.49, 10.01], "N30": [-0.3, 5.24, 6.31], "N39": [0.5, 2.01, 3.75], "O41": [2.58, 5.41, 7.66], "O42": [8.37, 2.81, 3.32], "O45": [7.77, 2.12, 0.92], "O46": [5.95, 5.16, 11.03], "O47": [8.81, 8.01, 8.14], "O48": [6.47, 3.57, 9.0], "O51": [9.27, 0.02, 1.85], "O55": [2.11, 5.08, 4.97], "O58": [8.02, 3.25, 6.91], "O60": [5.07, 5.85, 8.58], "O61": [1.8, 7.51, 4.63], "O63": [8.69, 4.88, 8.89], "O68": [10.3, 1.69, 6.38], "O76": [0.77, 5.85, 10.0], "O88": [8.33, 0.12, 5.73], "O89": [3.85, 11.46, 0.72], "Si90": [7.16, 2.94, 2.2], "Si100": [8.03, 3.42, 8.55]}}, {"charge": "+1", "unpaired_electrons": 0, "carriers": "on or beside the defect", "formation_energy_in_r2scan_ev": 3.15, "correction_included_in_hse06_ev": 0.08, "bonds_of_the_added_C": "N at 1.56, Si at 1.82, Hf at 2.29, Hf at 2.30, Hf at 2.39 Å", "new_bonds_between_anions": ["N30–C110 at 1.56 Å"], "other_minima": [{"uncorrected_energy_over_this_in_hse06_ev": 1.06, "unpaired_electrons": 2, "carriers": "some trapped elsewhere in the film"}], "unpaired_electrons_tried_in_either_method": [0, 2], "starts": {"HSE06": 2, "r²SCAN": 17}, "largest_force_ev_per_angstrom": 0.033, "relaxed_positions_of_atoms_that_moved_over_0.15_angstrom": {"Hf2": [6.14, 0.65, 11.92], "Hf3": [9.29, 3.4, 5.68], "Hf4": [1.94, 4.39, 9.27], "Hf9": [1.11, 7.46, -0.08], "Hf13": [9.8, 6.32, 8.68], "Hf18": [1.4, 6.51, 6.36], "N23": [6.45, 0.46, 10.03], "N30": [-0.44, 5.51, 6.68], "N37": [3.09, 1.57, 11.32], "O41": [2.65, 5.38, 7.68], "O42": [8.38, 2.92, 3.33], "O45": [7.77, 2.18, 0.92], "O47": [8.78, 7.98, 8.07], "O58": [7.94, 3.32, 7.05], "O62": [2.38, 7.98, 10.33], "O63": [8.56, 4.88, 9.07], "O76": [0.72, 5.81, 9.88], "O80": [-0.52, 8.0, 10.49], "O83": [9.6, 8.22, 5.48], "O88": [8.33, 0.08, 5.72], "O89": [3.87, 11.47, 0.7], "Si90": [7.17, 2.99, 2.2], "Si91": [9.28, 6.95, 4.54], "Si100": [7.97, 3.42, 8.69], "C110": [10.14, 5.43, 5.07]}}, {"charge": "0", "unpaired_electrons": 1, "carriers": "on or beside the defect", "formation_energy_in_r2scan_ev": 4.05, "bonds_of_the_added_C": "Si at 1.83, Hf at 2.26, Hf at 2.26, Hf at 2.90 Å", "atoms_with_most_spin": [{"atom": "C110", "spin": 0.72}], "unpaired_electrons_tried_in_either_method": [1], "starts": {"HSE06": 1, "r²SCAN": 13}, "largest_force_ev_per_angstrom": 0.02, "relaxed_positions_of_atoms_that_moved_over_0.15_angstrom": {"N21": [6.0, 7.49, 6.68], "O56": [7.68, 6.83, 4.09], "Si103": [4.41, 6.11, 7.23], "C110": [9.97, 5.22, 4.73]}}, {"charge": "−1", "unpaired_electrons": 0, "lowest_of_the_charges_tried_at_fermi_levels": "above 1.58 eV", "formation_energy_in_r2scan_ev": 5.01, "correction_included_in_hse06_ev": 0.15, "bonds_of_the_added_C": "Si at 1.79, Hf at 2.17, Hf at 2.20, Hf at 2.43 Å", "unpaired_electrons_tried_in_either_method": [0], "starts": {"HSE06": 1, "r²SCAN": 8}, "largest_force_ev_per_angstrom": 0.017}]}